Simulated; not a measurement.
{"formula": "Ba2Ag4AuGa3", "space_group": "P-4m2", "property": "plasma frequency and Fermi velocity", "method": {"name": "r²SCAN", "program": "The DFT code and BoltzTraP2 26.3.1", "known_error": "In our tests on 28 metals, its plasma frequencies missed the measured ones by 13% in the median and were mostly too high, most of all in the magnets Fe and FeSn, at 1.7 and 2.6 times the measured."}, "notes": ["BoltzTraP2 interpolated the bands from 594 irreducible k-points. The sums over the Fermi surface are at 300 K, without spin–orbit coupling. The plasma frequency is Drude's, unscreened. All electrons are taken to have one mean free path λ, which isn't calculated. Correlations that make electrons heavier are left out."], "values": {"plasma_frequency_eV": 4.02, "rms_fermi_velocity_1e5_m_per_s": 4.95, "resistivity_times_mean_free_path_1e-16_ohm_m2": 16.5, "lowest_plasma_frequency_eV": 3.01, "highest_plasma_frequency_eV": 4.44, "resistivity_times_mean_free_path_along_best_axis_1e-16_ohm_m2": 13.4, "resistivity_times_mean_free_path_along_worst_axis_1e-16_ohm_m2": 31.4}, "structure": {"cell": {"a": 4.752, "c": 10.532}, "sites": [["Ba", "2g", 0, 0.5, 0.2573], ["Ag", "1a", 0, 0, 0], ["Ag", "1b", 0.5, 0.5, 0], ["Ag", "2g", 0, 0.5, 0.6362], ["Au", "1c", 0.5, 0.5, 0.5], ["Ga", "1d", 0, 0, 0.5], ["Ga", "2g", 0, 0.5, 0.8882]], "relaxed_in": "r²SCAN", "starting_structure": "a calculated one from the Alexandria database"}, "ground_state": {"method": "r²SCAN", "program": "dft", "energy_above_hull_meV_per_atom": 84, "magnetic_order": "none"}, "notes_on_the_results": {"notes": ["The plasma frequency is 4.44 eV in the ab plane and 3.01 along c, with a root mean square of 4.02. On their own k-mesh, these sums have 0.60 states per eV and atom at the Fermi level.", "The resistivity times λ is 13.4 × 10⁻¹⁶ Ω m² in the ab plane and 31.4 along c, with a harmonic mean of 16.5."]}, "run_times": {"this_property": ["r²SCAN single point with band energies (10 atoms, 192 k-points, bands at 40 k-points): 27 s on 4 vCPUs (AMD EPYC).", "r²SCAN single point with band energies, 6 runs (10 atoms, 192 k-points): from 23 s (bands at 105 k-points) to 47 s (bands at 320 k-points) on 16 vCPUs (AMD EPYC), summing to 3.5 min.", "BoltzTraP2, band interpolation and Boltzmann transport, 4 runs (10 atoms, 7 bands): from 4 s (40 irreducible k-points) to 7 s (594 irreducible k-points) on 4 vCPUs (Intel Xeon), summing to 20 s.", "Together these used 59 vCPU-minutes."]}}